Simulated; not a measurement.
{"formula": "CaTeS2Br", "space_group": "P2_1/m", "property": "band gap", "method": {"name": "HSE06, without phonons or spin–orbit coupling, but for the values that name the coupling", "program": "dft", "known_error": "In our tests HSE06 closed several narrow gaps, of up to 0.3 eV, and an optical one of 0.75 eV. A zero can also be false where the real crystal has a lower symmetry."}, "notes": ["The calculation keeps the crystal's symmetry, so it could miss a gap that needs orbitals or charges to order, or atoms to pair."], "structure": {"cell": {"a": 7.306, "b": 4.402, "c": 10.855, "beta": 96.53}, "sites": [["Ca", "2e", 0.2486, 0.25, 0.4756], ["Te", "2e", 0.0451, 0.25, 0.8456], ["S", "2e", 0.1103, 0.25, 0.1282], ["S", "2e", 0.9549, 0.25, 0.6237], ["Br", "2e", 0.5868, 0.25, 0.3633]], "relaxed_in": "r²SCAN+rVV10", "starting_structure": "a calculated one from the Alexandria database"}, "values": {"band_gap_eV": 0.0, "band_gap_with_spin_orbit_eV": 0.0}, "ground_state": {"method": "r²SCAN+rVV10", "program": "dft", "energy_above_hull_meV_per_atom": 100, "band_gap_eV": 0.0, "band_gap_with_spin_orbit_eV": 0.0, "magnetic_order": "none"}, "notes_on_the_results": {"notes": ["When HSE06 is made self-consistent with spin–orbit coupling, there is still no gap."]}, "run_times": {"this_property": ["HSE06 single point with band energies (10 atoms, 48 k-points, bands at 8 k-points): 14 s on 16 vCPUs (AMD EPYC).", "r²SCAN+SOC single point with band energies (10 atoms, 80 k-points, with a search for the band edges over many further k-points): 15 s on 16 vCPUs (Intel Xeon).", "HSE06+SOC single point with band energies (10 atoms, 48 k-points, bands at 1 k-point): 1.9 min on 32 vCPUs (Intel Xeon).", "r²SCAN single point (10 atoms, 32 k-points): 9 s on 4 vCPUs (Intel Xeon).", "r²SCAN single point (10 atoms, 252 k-points): 15 s on 16 vCPUs (Intel Xeon).", "r²SCAN single point with band energies (10 atoms, 144 k-points, bands at 189 k-points): 6 s on 16 vCPUs (AMD EPYC).", "Together these used 76 vCPU-minutes."]}}